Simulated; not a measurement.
{"title": "On bare rutile SnO₂(110), one Sn atom takes 3 acac", "sort": "removal by an acid", "process": "A model of a step in thermal atomic layer etching. Materials and reagents are varied systematically, so this pair needn't be a known or workable etch.", "surface": "bare rutile SnO₂(110). The reacting atom is one of the top Sn atoms, chosen for its low coordination. It starts with 5 O as neighbours.", "notation": "Each energy is that of its equation's right side less the left, so it's negative where energy is released. What isn't in square brackets is a gas. acac is acetylacetonate.", "series": [{"series": "On oxides, a metal atom takes 3 acac", "what_changes": "the surface", "here": "bare rutile SnO₂(110)"}, {"series": "On the (110) face of a rutile dioxide, a metal atom takes 3 acac", "what_changes": "the compound", "here": "SnO₂"}, {"series": "On bare rutile SnO₂(110), one Sn atom takes 3 of an anionic ligand", "what_changes": "the ligand", "here": "acac"}, {"series": "On bare rutile SnO₂(110), one Sn atom takes one acac after another", "what_changes": "their number", "here": 3}], "method": {"slab": "The slab was cut from the bulk crystal, with 4 trilayers, of which the lowest 2 are held. Its back is bare and relaxed. For this record DFT relaxed all but the 72 held atoms of the slab's 144 (Sn₄₈O₉₆), in a periodic cell of 11.71 by 11.71 Å at 70° (1.29 nm²) that is 32.5 Å high.", "dft": "Plane-wave PAW DFT in our DFT code, with a cutoff of 570 eV (around which the plane waves fade out), the Γ point alone, Gaussian smearing of 0.02 eV and a dipole correction. Each gas is one molecule in a box, at the same cutoff. Structures were converged on r²SCAN+rVV10's own forces, to 0.03 eV/Å unless a doubt says otherwise, by our optimiser, in which a learned potential only chooses the next point. Each energy is then a single point with a search for lower electronic states, magnetic ones included. The values in HSE06-D3(BJ), rev-vdW-DF2, RPBE and ωB97M-V are such single points on r²SCAN+rVV10's structures, and not those methods' own minima or saddles. RPBE has no dispersion term, so can put a state that dispersion binds, as it does a large adsorbed molecule, far too high.", "search": "Each changed surface was searched with the potential PET-MAD-S 1.6, learned from r²SCAN without spin, with D3(BJ) added, in 624 to 720 relaxations from random starts, short hot dynamics, ligands placed anew, hops of anions and hops of protons. Only forms in which every ligand is whole and bonded to the reacting atom, and no other metal atom has moved by over 1.6 Å, were counted. Those counts include a deeper search, from new starts and with more moves of anions, for the surface with 2 acac on its Sn atom and 2 H on its O atoms and the surface with 3 acac on its Sn atom and 3 H on its O atoms. More starts were then made from these states' forms and their relatives' (with other ligands, or more or fewer, on this slab or a like one), and most were first relaxed and ranked with a second learned potential. Such a start led DFT to the given form of [the surface with 3 acac on its Sn atom and 3 H on its O atoms]. This record's counts and times leave out that ranking, and the starts that weren't kept. Molecules' shapes and spins were searched with the learned potential OrbMol-v2. DFT relaxed the lowest one or few of each, and its own lowest is given. A lower form may exist."}, "known_errors": ["This sort missed our check against whether acetylacetone etches oxide powders continuously, a little or not at all, which tests only an order. Over 9 cases, the energy of an atom's whole removal from one flat face in r²SCAN+rVV10 put 7 of 20 like pairs (35%) in the measured order, where the mark was 75% and chance gives 50%. So these energies alone don't tell which oxides an acid etches. No other acid was tested. Split afterwards, 4 of 6 pairs of one valence were right, but only 3 of the other 14. The likely reason is that these energies lack the entropy of the gas that is used up, and so favour a metal that takes more ligands.", "A search with twice the effort and another seed led DFT to a form of one of the changed surfaces over 0.1 eV lower in 11 of 46 repeated cases (by up to 1.33 eV). Those repeats were made without any deeper search. On halides, slabs with 1.5 to 2.1 times the atoms changed 12 cases' energies by 0.076 eV on average (2.1% of their mean size), and by at most 0.22. VASP, on the same structures and where it found the same total moments, changed 26 cases' energies by 0.035 eV on average (1.3% of their mean size), and by at most 0.18. A finer k-mesh changed 24 cases' energies by 0.007 eV on average (0.2% of their mean size), and by at most 0.08.", "With two or more ligands on the atom, one search alone can miss a far lower form. ", "Molecules and crystals passed our check of the changes between like cases, against measured or tabulated enthalpies, which include the vibrations that these energies lack. r²SCAN+rVV10's mean errors, with their shares of the enthalpies' mean size, were 0.17 eV (5%) for 19 sublimations of halides, 0.10 eV (9%) for 13 gaseous dimers and adducts, 0.31 eV (33%) for 9 gas reactions that each exchange two to four F for Cl (half of it from InF₃ alone) and 0.33 eV (35%) for 4 reactions that form gaseous acetylacetonates. In the first two groups its values mostly lie above the enthalpies. On r²SCAN+rVV10's structures the four shares were 4, 8, 50 and 52% in HSE06-D3(BJ); 11, 10, 39 and 46% in rev-vdW-DF2; 43, 42, 41 and 53% in RPBE; 4, 5, 35 and 24% in ωB97M-V.", "Energies are electronic ones, extrapolated to no smearing, with no zero-point, thermal or entropy terms and no spin–orbit coupling. They hold for this slab and coverage, and the slab's size wasn't varied for this case.", "These are differences between minima. No barrier was calculated, nor any decomposition of the ligands, and each gas is the one written molecule, though some would condense or form larger ones."], "doubts": ["Binding on this face changes with the number of layers. On the bare slab, split water is bound about 0.1 eV (6%) more weakly than with five or six.", "Some of these results are doubtful; see the notes after them."], "values": [{"quantity": "energy to take up the last ligand from its acid", "definition": "[the surface with 2 acac on its Sn atom and 2 H on its O atoms] + Hacac → [the surface with 3 acac on its Sn atom and 3 H on its O atoms]", "eV": {"r²SCAN+rVV10": -1.0, "HSE06-D3(BJ)": -1.02, "rev-vdW-DF2": -0.7, "RPBE": 0.22}, "agreement": "The 3 methods with dispersion agree on the sign, and span 0.32 eV, or 32% of r²SCAN+rVV10's value. RPBE, without dispersion, has the opposite sign to r²SCAN+rVV10."}], "notes": ["In the search for the surface with 2 acac on its Sn atom and 2 H on its O atoms, the learned potential met a form 2.61 eV below its own lowest, in which a ligand was no longer bonded to the reacting atom, and which DFT didn't calculate. That form was passed over, so the state may be metastable.", "With 2 acac, 1 proton lies under the surface, and no way there was calculated. So that state's energy isn't that of binding on top.", "In the search for the surface with 3 acac on its Sn atom and 3 H on its O atoms, the learned potential met a form 1.86 eV below the given one, in which a ligand was no longer bonded to the reacting atom, and which DFT didn't calculate. That form was passed over, so the state may be metastable.", "With 3 acac, the Sn atom has moved 6.6 Å from its site, and is already partly removed."], "states": {"about": "All of these are r²SCAN+rVV10's, unless a key names another method. An atom's number is its place in the cell, and a bonded neighbour is any atom within about 1.3 times the sum of the covalent radii. A slab's gap and edges are those of the whole thin slab at its k-points, surface states and underside included, so they aren't the material's own. The dipole is the whole cell's, and is positive where its positive end is on top. Numbers differ from state to state. Positions are those of the reacting atom, its ligands and their bonded neighbours, or of the atoms around a vacancy, with the vacuum along +z.", "each": [{"state": "the starting surface", "formula": "Sn₄₈O₉₆", "bonded_neighbours_Å": {"Sn116": "O104 1.98, O127 2.05, O128 2.05, O134 2.05, O133 2.05"}, "bonds_that_tie_it_to_the_surface_Å": {"Sn116": [1.98, 2.05, 2.05, 2.05, 2.05]}, "bader_charges_e": {"Sn116": 2.53}, "gap_eV": {"r²SCAN+rVV10": 1.44, "HSE06-D3(BJ)": 2.43}, "band_edges_from_the_vacuum_eV": {"r²SCAN+rVV10": {"highest_filled": -7.84, "lowest_empty": -6.4}, "HSE06-D3(BJ)": {"highest_filled": -8.65, "lowest_empty": -6.22}}, "dipole_e_Å": -0.02}, {"state": "the surface with 2 acac on its Sn atom and 2 H on its O atoms", "formula": "Sn₄₈C₁₀H₁₆O₁₀₀", "other_starts_relaxed_by_dft_lie_higher_by_eV": [0.13, 0.13, 0.46], "bonded_neighbours_Å": {"Sn116": "O145 2.06, O133 2.08, O128 2.10, O134 2.11, O127 2.13, O167 2.18", "H159": "O104 0.98", "H160": "O140 0.99"}, "bonds_that_tie_it_to_the_surface_Å": {"Sn116": [2.08, 2.1, 2.11, 2.13]}, "ligands'_bonds_to_metal_atoms_Å": ["acac: O145–Sn116 2.06, O151–Sn115 2.11", "acac: O161–Sn117 2.11, O167–Sn116 2.18"], "rise_from_its_starting_place_Å": 1.03, "bader_charges_e": {"Sn116": 2.62, "O145": -1.24, "O151": -1.26, "O161": -1.26, "O167": -1.26, "sum over the ligands": -1.29}, "gap_eV": {"r²SCAN+rVV10": 1.08, "HSE06-D3(BJ)": 1.78}, "dipole_e_Å": 1.26}, {"state": "the surface with 3 acac on its Sn atom and 3 H on its O atoms", "formula": "Sn₄₈C₁₅H₂₄O₁₀₂", "other_starts_relaxed_by_dft_lie_higher_by_eV": [0.43, 0.5, 0.58, 0.59, 0.82], "bonded_neighbours_Å": {"Sn116": "O142 1.98, O162 2.05, O168 2.06, O148 2.10, O182 2.10, O176 2.11", "H145": "O128 0.98", "H146": "O133 0.98", "H147": "O141 0.97"}, "bonds_that_tie_it_to_the_surface_Å": {"Sn116": [1.98]}, "ligands'_bonds_to_metal_atoms_Å": ["acac: O148–Sn116 2.10, O148–Sn118 2.37, O154–Sn119 2.13", "acac: O162–Sn116 2.05, O168–Sn116 2.06", "acac: O176–Sn116 2.11, O182–Sn116 2.10"], "rise_from_its_starting_place_Å": 3.34, "bader_charges_e": {"Sn116": 2.63, "O148": -1.27, "O154": -1.25, "O162": -1.22, "O168": -1.24, "O176": -1.25, "O182": -1.23, "sum over the ligands": -1.9}, "gap_eV": {"r²SCAN+rVV10": 1.52, "HSE06-D3(BJ)": 2.52}, "band_edges_from_the_vacuum_eV": {"r²SCAN+rVV10": {"highest_filled": -4.82, "lowest_empty": -3.3}, "HSE06-D3(BJ)": {"highest_filled": -5.56, "lowest_empty": -3.04}}, "dipole_e_Å": 2.14}, {"state": "Hacac", "formula": "C₅H₈O₂", "bonded_neighbours_Å": {"H1": "O8 1.03"}, "bader_charges_e": {"H1": 0.65, "O8": -1.2}}]}, "notes_on_the_results": {"doubts": ["In the surface with 3 acac on its Sn atom and 3 H on its O atoms the ligands come within 2.4 Å of their periodic images, so its energy is that of a crowded layer."]}, "run_times": ["r²SCAN+rVV10 relaxation in our DFT code, with the learned potential PET-MAD choosing the steps, 11 runs (144 to 189 atoms): 77 to 448 s each on 16 vCPUs (AMD EPYC, AMD EPYC 9755, Intel Xeon).", "r²SCAN+rVV10 single point in our DFT code, with a search for lower electronic states, 11 runs (144 to 189 atoms): 75 to 239 s each on 16 vCPUs (AMD EPYC, AMD EPYC 9755, Intel Xeon).", "search for low forms with the learned potential PET-MAD and D3(BJ), 7 runs (147 to 189 atoms): 1,860 to 8,067 s each on 16 vCPUs (AMD EPYC, Intel Xeon).", "search for low forms with the learned potential PET-MAD and D3(BJ) (144 atoms): 1,638 s on 32 vCPUs (Intel Xeon).", "rev-vdW-DF2 single point in our DFT code, with a search for lower electronic states, 3 runs (144 to 189 atoms): 55 to 245 s each on 16 vCPUs (AMD EPYC, AMD EPYC 9755, Intel Xeon).", "RPBE single point in our DFT code, with a search for lower electronic states, 3 runs (144 to 189 atoms): 53 to 126 s each on 16 vCPUs (AMD EPYC, AMD EPYC 9755, Intel Xeon).", "HSE06-D3(BJ) single point in our DFT code, with a search for lower electronic states (144 atoms): 14 s on one H200.", "ωB97M-V single point in our DFT code, with a search for lower electronic states (144 atoms): 31 s on one H200.", "HSE06-D3(BJ) single point in our DFT code, with a search for lower electronic states (174 atoms): 588 s on 16 vCPUs (Intel Xeon).", "HSE06-D3(BJ) single point in our DFT code, with a search for lower electronic states (189 atoms): 19 s on one H100.", "ωB97M-V single point in our DFT code, with a search for lower electronic states (189 atoms): 53 s on one H100.", "search for a molecule's low forms with the learned potential OrbMol-v2 (15 atoms): 105 s on 8 vCPUs (AMD EPYC).", "r²SCAN+rVV10 relaxation of a molecule in our DFT code, with the learned potential OrbMol-v2 choosing the steps (15 atoms): 28 s on 16 vCPUs (AMD EPYC).", "r²SCAN+rVV10 single point of a molecule in our DFT code, with a search for lower electronic states (15 atoms): 48 s on 8 vCPUs (AMD EPYC).", "rev-vdW-DF2 single point of a molecule in our DFT code, with a search for lower electronic states (15 atoms): 30 s on 8 vCPUs (AMD EPYC).", "RPBE single point of a molecule in our DFT code, with a search for lower electronic states (15 atoms): 18 s on 8 vCPUs (AMD EPYC).", "HSE06-D3(BJ) single point of a molecule in our DFT code, with a search for lower electronic states (15 atoms): 13 s on one H200.", "ωB97M-V single point of a molecule in our DFT code, with a search for lower electronic states (15 atoms): 21 s on one H200."]}